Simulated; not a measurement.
{"formula": "CuNiFeTe3", "space_group": "P2_1/m", "property": "one free layer's structure and bands, and the energy to peel it off the crystal", "method": {"name": "r²SCAN+rVV10", "program": "dft", "known_error": "Layers with moments or a Hubbard U are all but untested against measurement, and in our tests of r²SCAN+rVV10 on others its exfoliation energies lay within the wide scatter of measurements for three crystals and 35% under the one measurement for a fourth, and of gapless layers only graphene has been compared, whose work function it put 0.3 eV too low."}, "notes": ["The layer's values leave out spin–orbit coupling.", "The free layer keeps the order of spins that it has within the crystal, and no other was tried.", "r²SCAN can give a metal moments that the real one lacks, so the layer's may be false, and so may the bands that it has with them.", "The crystal's spins or orbitals distort it. The bulk structure given here averages that out, but the layer keeps it, and its strain and contacts are counted from the distorted crystal.", "The shortest contact between the crystal's layers is Te–Te.", "The layer was relaxed with about 14 Å of vacuum between its images, keeping its symmetry, and wasn't tested for distortions or unstable vibrations. Its cell is converged to about 0.3% by its stress, with any steps made between relaxations in fixed cells.", "The space group and the ground state are the bulk crystal's, as are the sizes of the errors in the later notes, though their warnings about the method hold for the layer too.", "The remaining notes are on the crystal's structure and ground state.", "A non-collinear magnetic order, of which none was calculated, may be lower.", "r²SCAN+rVV10 can give a metal moments that are too large, or that the real one lacks, and can choose the wrong order."], "caution": "The crystal's structure or ground state is in some doubt; see the notes after the results.", "structure": {"free_layer": {"layer_group_in_its_standard_setting": "p-1", "cell": {"a": 7.342, "b": 11.218, "gamma": 108.64}, "columns": ["element", "x", "y", "height_Å", "moment_within_its_sphere_μB"], "atoms": [["Cu", 0.1676, 0.0867, -0.093, 0.0], ["Cu", 0.6676, 0.0867, -0.093, 0.0], ["Cu", 0.3324, 0.9133, 0.093, 0.0], ["Cu", 0.8324, 0.9133, 0.093, 0.0], ["Ni", 0.3591, 0.4602, -0.736, 0.25], ["Ni", 0.8591, 0.4602, -0.736, -0.25], ["Ni", 0.1409, 0.5397, 0.736, -0.25], ["Ni", 0.6409, 0.5397, 0.736, 0.25], ["Fe", 0.4722, 0.6975, -0.043, 3.21], ["Fe", 0.9722, 0.6975, -0.043, -3.21], ["Fe", 0.0278, 0.3025, 0.043, -3.21], ["Fe", 0.5278, 0.3025, 0.043, 3.21], ["Te", 0.2554, 0.2554, -1.907, 0.0], ["Te", 0.7554, 0.2554, -1.907, 0.0], ["Te", 0.1706, 0.5855, -1.798, -0.04], ["Te", 0.6706, 0.5855, -1.798, 0.04], ["Te", 0.0723, 0.894, -1.71, -0.04], ["Te", 0.5723, 0.894, -1.71, 0.04], ["Te", 0.4277, 0.1061, 1.71, 0.04], ["Te", 0.9277, 0.1061, 1.71, -0.04], ["Te", 0.3293, 0.4145, 1.798, 0.04], ["Te", 0.8294, 0.4145, 1.798, -0.04], ["Te", 0.2446, 0.7446, 1.907, 0.0], ["Te", 0.7446, 0.7446, 1.907, 0.0]], "relaxed_in": "r²SCAN+rVV10"}, "bulk_crystal": {"cell": {"a": 7.392, "b": 3.741, "c": 10.015, "beta": 105.79}, "sites": [["Cu", "2e", 0.0974, 0.25, 0.0809], ["Ni", "2e", 0.5404, 0.25, 0.427], ["Fe", "2e", 0.6946, 0.25, 0.6973], ["Te", "2e", 0.0636, 0.25, 0.8164], ["Te", "2e", 0.2309, 0.25, 0.493], ["Te", "2e", 0.456, 0.25, 0.1695]], "relaxed_in": "r²SCAN+rVV10", "starting_structure": "a calculated one from the Open Quantum Materials Database"}}, "values": {"exfoliation_energy_meV_per_Å2": 24.1, "exfoliation_energy_meV_per_atom": 80, "layer_band_gap_eV": 0.0, "layer_states_at_fermi_level_per_eV_per_atom": 0.44, "layer_work_function_eV": 4.81, "layer_magnetic_order": "antiferromagnetic", "layer_thickness_between_outermost_nuclei_Å": 3.81, "layer_strain_when_freed_percent": {"least": -1.9, "greatest": -0.7}, "layer_spacing_in_the_crystal_Å": 6.65, "shortest_contact_between_layers_Å": 3.77}, "ground_state": {"method": "r²SCAN+rVV10", "program": "dft", "energy_above_hull_meV_per_atom": 43, "magnetic_order": "antiferromagnetic"}, "notes_on_the_results": {"notes": ["The cell given is the layer's magnetic one, with 2 times the area of its chemical cell.", "The remaining notes are on the crystal's structure and ground state.", "In its magnetic order, a distortion strains the crystal by up to 0.7% and shifts atoms by up to 0.03 Å, which is averaged out in the structure that is given."]}, "run_times": {"this_property": ["r²SCAN+rVV10 single point, 13 runs (24 atoms, spin-polarised): from 43 s (40 k-points, cell with vacuum) to 9.4 min (400 k-points) on 16 vCPUs, summing to 57 min.", "r²SCAN+rVV10 relaxation in a fixed cell, 5 runs (24 atoms, 40 k-points, spin-polarised, cell with vacuum, 5 steps): 89 s to 5.1 min each on 16 vCPUs (Intel Xeon), summing to 15 min.", "r²SCAN+rVV10 single point with band energies (24 atoms, 40 k-points, bands at 106 k-points, spin-polarised, cell with vacuum): 11 min on 16 vCPUs (Intel Xeon).", "Together these used 22 vCPU-hours."]}}